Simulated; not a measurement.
{"formula": "TiNiPd3", "space_group": "C2/m", "property": "relaxed structure and formation energy", "method": {"name": "r²SCAN", "program": "dft", "known_error": "On alloys and other crystals with few anions or none in our tests, it missed measured formation enthalpies by 0.05 eV per atom and volumes by 1.5% on average. Its competing phases and elements may have used any of our builds. Put on one zero, their energies agreed within 0.13 meV per atom in nine of ten, but about one magnetic run in fifty ended in another state."}, "notes": ["A learned potential took the relaxation's first steps, and DFT finished it. No distortion of lower symmetry was looked for, except any that an order of spins or orbitals brings, so the crystal may be unstable against one.", "The hull is built from a list of measured and predicted phases of these elements, in the same method. Most of those were relaxed by a learned potential and then loosely by DFT, which in a few left the potential's cell as it was.", "In our tests the cohesive energies of 22 transition metals missed by 0.4 eV per atom on average, and a compound carries its elements' errors in proportion.", "The states at the Fermi level are averaged over about 0.1 eV.", "A label such as Pd1 counts that element's sites, in the structure's order.", "The formation energy is relative to ω-Ti (lower in r²SCAN than its usual form), ferromagnetic fcc Ni and fcc Pd (ferromagnetic in r²SCAN, unlike the real metal; the moments lower that metal by about 10 meV per Pd atom).", "Our list of phases has no other structure of this formula, so none was compared."], "values": {"formation_energy_eV_per_atom": -0.43, "energy_above_hull_meV_per_atom": 97, "cohesive_energy_eV_per_atom": 4.76, "band_gap_eV": 0.0, "states_at_fermi_level_per_eV_per_atom": 0.54, "unenhanced_sommerfeld_coefficient_mJ_per_K2_per_mol_of_atoms": 1.28, "density_g_per_cm3": 10.06, "volume_Å3_per_atom": 14.06, "magnetic_order": "none", "dimensions_of_bonding": 3, "is_polar": false, "nearest_neighbours_Å": {"Ti–Ni": 2.54, "Ti–Pd": 2.59, "Pd–Pd": 2.67}, "neighbours": {"Ti": "3 Ni (1 at 2.54 and 2 at 2.57 Å), 8 Pd at 2.59 to 2.91 Å and 1 Ti at 3.09 Å [cuboctahedron]", "Ni": "3 Ti (1 at 2.54 and 2 at 2.57 Å), 2 Ni at 2.62 Å and 7 Pd at 2.63 to 2.88 Å [cuboctahedron]", "Pd1": "2 Ti at 2.61 and 2.91 Å, 2 Ni at 2.66 Å and 8 Pd at 2.70 to 2.87 Å [cuboctahedron]", "Pd2": "2 Ti at 2.59 Å, 4 Ni (1 at 2.63, 2 at 2.64 and 1 at 2.88 Å) and 6 Pd at 2.70 to 2.81 Å [cuboctahedron]", "Pd3": "7 Pd at 2.67 to 2.84 Å, 4 Ti (2 at 2.69 and 2 at 2.84 Å) and 1 Ni at 2.76 Å [cuboctahedron]"}, "lowest_mixture_of_other_formulas": [{"formula": "TiPd3", "space_group": "P6_3/mmc", "share_of_atoms": 0.8, "formation_energy_eV_per_atom": -0.658, "structure_is_from": "the Materials Project"}, {"formula": "Ni", "share_of_atoms": 0.2}], "energy_above_that_mixture_meV_per_atom": 97}, "structure": {"cell": {"a": 14.033, "b": 3.716, "c": 5.512, "beta": 102.04}, "sites": [["Ti", "4i", 0.1123, 0, 0.0375], ["Ni", "4i", 0.2971, 0, 0.1446], ["Pd", "4i", 0.1047, 0, 0.561], ["Pd", "4i", 0.3012, 0, 0.6696], ["Pd", "4i", 0.4981, 0, 0.2414]], "relaxed_in": "r²SCAN", "before_relaxation": {"source": "a calculated one from the Alexandria database", "space_group": "C2/m", "cell": {"a": 14.148, "b": 3.769, "c": 5.566, "beta": 102.19}, "sites": [["Ti", "4i", 0.1123, 0, 0.0385], ["Ni", "4i", 0.2973, 0, 0.145], ["Pd", "4i", 0.1045, 0, 0.5601], ["Pd", "4i", 0.3015, 0, 0.6695], ["Pd", "4i", 0.4977, 0, 0.241]]}}, "notes_on_the_results": {"notes": ["No lower state came from starting with parallel or opposed spins."]}, "run_times": {"relaxation_and_ground_state": ["The learned potential PET-OMat, first guess at the structure, which DFT may not use (10 atoms): 8 s on 4 vCPUs (AMD EPYC).", "r²SCAN single point, 4 runs (10 atoms): from 17 s (240 k-points, light settings) to 24 s (72 k-points, spin-polarised) on 4 vCPUs (Intel Xeon), summing to 82 s.", "r²SCAN single point, 9 runs: from 10 s (10 atoms, 240 k-points, spin-polarised, light settings) to 49 s (20 atoms, 144 k-points, spin-polarised, light settings) on 16 vCPUs, summing to 3.0 min.", "r²SCAN relaxation (10 atoms, 280 k-points, 6 steps): 18 s on 16 vCPUs (Intel Xeon).", "r²SCAN single point with band energies (10 atoms, 336 k-points, bands at 432 k-points): 12 s on 16 vCPUs (Intel Xeon).", "Together these used 62 vCPU-minutes."]}}